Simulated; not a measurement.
{"formula": "Cs2MnSnS4", "space_group": "Fddd", "property": "magnetic ordering temperature, exchange couplings and magnons", "method": {"name": "r²SCAN+rVV10 fit to collinear orders' energies, with a classical Monte Carlo", "program": "The DFT code and UppASD 6.0.2", "known_error": "On insulators in our tests, it came within a quarter of the measured ordering temperature for 8 of 17, and was mostly too high."}, "notes": ["These values belong to the calculated collinear order, which may well not be the real one, and another order would have others.", "The couplings are from the energies of collinear orders, with the relaxed crystal held. 11 runs were made, in cells of up to 32 atoms. The k-meshes have 10 to 20 points.", "The model leaves out anisotropy, which can hold a collinear order against a small gain.", "The Curie–Weiss temperature is much rougher than an ordering temperature, and can have the wrong sign where couplings compete.", "A coupling's neighbours are the number of such pairs that an atom of its first site has, on average.", "With the same couplings, quantum spins S would have mean-field and Curie–Weiss temperatures (S + 1)/S times as large as these classical ones.", "For Cr, Mn, Fe and Ni, r²SCAN's couplings are about 1.2 to 2.2 times too strong (judging by Alaei et al., arXiv:2504.15764). Classical spins order too low, which partly hides that in the temperature.", "The values leave out spin–orbit coupling.", "The remaining notes are on the crystal's structure and ground state.", "Without a U, the gap in r²SCAN+rVV10 of a compound with moments on an open d shell can be several times too narrow.", "r²SCAN+rVV10 can choose the wrong magnetic order, or give one to a crystal that really has none."], "caution": "Some of these results are doubtful; see the notes after them.", "structure": {"origin_choice": 2, "cell": {"a": 6.132, "b": 13.853, "c": 24.158}, "sites": [["Cs", "16g", 0.125, 0.125, 0.4457], ["Mn", "8a", 0.125, 0.125, 0.125], ["Sn", "8b", 0.125, 0.125, 0.625], ["S", "32h", 0.1197, 0.2791, 0.9295]], "relaxed_in": "r²SCAN+rVV10", "starting_structure": "a calculated one from the Alexandria database"}, "values": {"neel_temperature_K": null, "mean_field_temperature_K": null, "curie_weiss_temperature_K": -15, "model_keeps_the_order": false, "magnon_bandwidth_meV": null, "mean_spins_with_what_they_induce_μB": {"Mn": 5.0}, "chief_couplings": [{"pair": "Mn–Mn", "distance_Å": 6.13, "neighbours": 2, "spins": "opposed", "J_meV": -1.68}, {"pair": "Mn–Mn", "distance_Å": 7.13, "neighbours": 4, "spins": "25% opposed", "J_meV": 0.07}, {"pair": "Mn–Mn", "distance_Å": 7.57, "neighbours": 4, "spins": "half opposed", "J_meV": -0.16}, {"pair": "Mn–Mn", "distance_Å": 8.34, "neighbours": 4, "spins": "75% opposed", "J_meV": -0.03}]}, "ground_state": {"method": "r²SCAN+rVV10", "program": "dft", "energy_above_hull_meV_per_atom": 18, "magnetic_order": "antiferromagnetic"}, "notes_on_the_results": {"notes": ["They are fitted to E = −Σ J e·e over pairs of unit vectors, so a positive J favours parallel spins. There are 4 couplings, out to 8.3 Å, which take in those of longer bonds. The fit misses the energies by 0.00 meV per spin, where those energies span 3.9 meV per spin.", "All of one atom's couplings add up to: Mn +3.54 meV. In such a sum each counts as positive where it favours this order. In the model, parallel spins lie 3.7 meV per spin above this order, with the structure held.", "Cooled in UppASD, the model ends in a spiral or canted state, 0.05 meV per spin below this order. That gain is 2.5% of the cooled state's energy. In that state the Mn–Mn pairs at 7.57 Å that are parallel in this order have a mean cosine of 0.00, and the Mn–Mn pairs at 7.57 Å that are opposed in this order have a mean cosine of −0.09.", "In a classical Monte Carlo (UppASD) the cooled state orders at 4.3 K, against 14 K in mean field. Since that state isn't the collinear order that was calculated, neither of its temperatures is given as a value."]}, "run_times": {"this_property": ["r²SCAN+rVV10 single point, 9 runs (32 atoms, spin-polarised): from 12 s to 41 s (both of those: 12 k-points) on 16 vCPUs (Intel Xeon), summing to 3.2 min.", "r²SCAN+rVV10 single point, 2 runs (16 atoms, 20 k-points, spin-polarised): 37 to 44 s each on 4 vCPUs (Intel Xeon).", "UppASD, classical Heisenberg Monte Carlo temperature scan with the model's ground state (4 spins and 28 couplings per cell, supercells of some thousands of spins): 55 s on 16 vCPUs (Intel Xeon).", "Together these used 71 vCPU-minutes."]}}